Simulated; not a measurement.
{"formula": "Ba3In8Bi3", "space_group": "Immm", "property": "plasma frequency and Fermi velocity", "method": {"name": "r²SCAN+rVV10", "program": "The DFT code and BoltzTraP2 26.3.1", "known_error": "In our tests on 28 metals, its plasma frequencies missed the measured ones by 13% in the median and were mostly too high, most of all in the magnets Fe and FeSn, at 1.7 and 2.6 times the measured."}, "notes": ["BoltzTraP2 interpolated the bands from 1491 irreducible k-points. The sums over the Fermi surface are at 300 K, without spin–orbit coupling. The plasma frequency is Drude's, unscreened. All electrons are taken to have one mean free path λ, which isn't calculated. Correlations that make electrons heavier are left out."], "values": {"plasma_frequency_eV": 3.39, "rms_fermi_velocity_1e5_m_per_s": 6.12, "resistivity_times_mean_free_path_1e-16_ohm_m2": 28.0, "lowest_plasma_frequency_eV": 2.25, "highest_plasma_frequency_eV": 3.99, "resistivity_times_mean_free_path_along_best_axis_1e-16_ohm_m2": 21.8, "resistivity_times_mean_free_path_along_worst_axis_1e-16_ohm_m2": 52.6}, "structure": {"cell": {"a": 4.995, "b": 11.502, "c": 15.186}, "sites": [["Ba", "2a", 0, 0, 0], ["Ba", "4i", 0, 0, 0.327], ["In", "8l", 0, 0.2645, 0.1495], ["In", "8l", 0, 0.3753, 0.3273], ["Bi", "2d", 0.5, 0, 0.5], ["Bi", "4h", 0, 0.2339, 0.5]], "relaxed_in": "r²SCAN+rVV10", "starting_structure": "a calculated one from the Alexandria database"}, "ground_state": {"method": "r²SCAN+rVV10", "program": "dft", "energy_above_hull_meV_per_atom": 70, "magnetic_order": "none"}, "notes_on_the_results": {"notes": ["The plasma frequency is 3.99 eV along c, 3.69 along a and 2.25 along b, with a root mean square of 3.39. On their own k-mesh, these sums have 0.37 states per eV and atom at the Fermi level.", "The resistivity times λ is 21.8 × 10⁻¹⁶ Ω m² along c, 23.7 along a and 52.6 along b, with a harmonic mean of 28.0."]}, "run_times": {"this_property": ["r²SCAN+rVV10 single point with band energies, 9 runs (14 atoms, 135 k-points): from 16 s (bands at 37 k-points) to 91 s (bands at 1,491 k-points) on 16 vCPUs (AMD EPYC), summing to 6.6 min.", "BoltzTraP2, band interpolation and Boltzmann transport, 5 runs (14 atoms, 6 bands): from 2 s (37 irreducible k-points) to 11 s (1,491 irreducible k-points) on 4 vCPUs (AMD EPYC), summing to 23 s.", "Together these used 1.8 vCPU-hours."]}}